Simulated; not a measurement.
{"formula": "C30H24N4O2", "space_group": "P1", "property": "orbital make-up of the electronic states", "method": {"name": "r²SCAN+rVV10, with Löwdin's projections of the states", "program": "our DFT code", "known_error": "In our tests on 61 crystals, our DFT code and VASP agreed within 0.05 eV on a centre and 1 point on a share nine times in ten, but another choice of orbitals often changes a share by 10 to 60% of itself, and typically moves a centre by 0.1 eV, or by 0.3 for an early metal's d and 0.7 for a metal's p."}, "notes": ["Our DFT code projects the states on free atoms' orbitals, made orthogonal by Löwdin's method, and our own script averages over energy, so counts and shares are approximate.", "A shell's centre is the mean energy of the middle 80% of its filled states, over all its element's atoms, and its marks are the means around their 10% and 90% points. Its count includes its share of the bonds, so a formally empty shell has one too.", "Energies are from the valence-band top, and states are counted down to −12 eV. A shell may have gaps between its marks, so its centre is a mean and needn't be a level. Weight in a distant band can pull a mark far out, and the centre too.", "The shares of the highest filled and the lowest empty state are means over any states that are degenerate with them. Those within 0.3 eV can differ, since a flatter band nearby can outweigh that state.", "The rest of the states lies in shells that aren't named, such as most elements' outer s, or in no orbital, as between the atoms.", "The remaining notes are on the crystal's structure and ground state.", "In a crystal of molecules, the gap in r²SCAN+rVV10 was typically 35 to 45% narrower than by G₀W₀ in our tests."], "caution": "Some of these results are doubtful; see the notes after them.", "structure": {"cell": {"a": 7.937, "b": 8.89, "c": 9.45, "alpha": 107.28, "beta": 113.2, "gamma": 95.66}, "sites": [["C", "1a", 0, 0, 0], ["C", "1a", 0.0028, 0.1871, 0.2402], ["C", "1a", 0.1255, 0.4919, 1.006], ["C", "1a", 0.155, 0.5486, 0.17], ["C", "1a", 0.1793, 0.1395, 0.2959], ["C", "1a", 0.1824, 0.027, 0.1534], ["C", "1a", 0.2371, 0.3977, 0.9579], ["C", "1a", 0.2949, 0.5067, 0.2856], ["C", "1a", 0.337, 0.9652, 0.1586], ["C", "1a", 0.3455, 0.864, 0.0056], ["C", "1a", 0.3781, 0.3571, 0.0753], ["C", "1a", 0.4048, 0.4095, 0.2388], ["C", "1a", 0.526, 0.975, 0.6854], ["C", "1a", 0.5578, 0.0937, 0.8473], ["C", "1a", 0.642, 0.7839, 0.2842], ["C", "1a", 0.6493, 0.9481, 0.3529], ["C", "1a", 0.6591, 0.5062, 0.7361], ["C", "1a", 0.6694, 0.25, 0.1175], ["C", "1a", 0.6785, 0.5952, 0.8928], ["C", "1a", 0.7177, 0.1404, 0.0041], ["C", "1a", 0.7543, 0.5765, 0.6665], ["C", "1a", 0.8056, 0.7293, 0.3373], ["C", "1a", 0.7912, 0.753, 0.9781], ["C", "1a", 0.8196, 0.0551, 0.4792], ["C", "1a", 0.8646, 0.7355, 0.7513], ["C", "1a", 0.8836, 0.8251, 0.9074], ["C", "1a", 0.8954, 0.109, 0.0716], ["C", "1a", 0.9434, 0.2993, 0.3394], ["C", "1a", 0.9765, 0.8368, 0.4582], ["C", "1a", 0.9827, -0.0002, 0.5306], ["H", "1a", 0.0295, 0.0437, 0.9127], ["H", "1a", 0.0157, 0.5223, 0.9144], ["H", "1a", 0.1034, 0.7929, 0.4991], ["H", "1a", 0.0687, 0.6242, 0.206], ["H", "1a", 0.1151, 0.083, 0.6275], ["H", "1a", 0.1753, 0.3343, 0.5198], ["H", "1a", 0.2163, 0.3558, 0.831], ["H", "1a", 0.2778, 0.736, 0.9663], ["H", "1a", 0.2704, 0.9048, 0.9052], ["H", "1a", 0.3188, 0.5476, 0.4136], ["H", "1a", 0.4037, 0.9858, 0.5859], ["H", "1a", 0.4911, 0.873, 0.0239], ["H", "1a", 0.474, 0.0936, 0.4014], ["H", "1a", 0.5102, 0.3739, 0.3277], ["H", "1a", 0.5028, 0.8508, 0.6834], ["H", "1a", 0.5086, 0.699, 0.1931], ["H", "1a", 0.571, 0.3832, 0.6696], ["H", "1a", 0.606, 0.5412, 0.9489], ["H", "1a", 0.6496, 0.9946, 0.6628], ["H", "1a", 0.7458, 0.5086, 0.5467], ["H", "1a", 0.798, 0.6011, 0.2864], ["H", "1a", 0.8232, 0.1819, 0.5347], ["H", "1a", 0.8075, 0.8213, 0.1007], ["H", "1a", 0.9347, 0.7902, 0.6944], ["O", "1a", 0.0611, 0.3776, 0.5], ["O", "1a", 0.3039, 0.1966, 0.4448], ["N", "1a", 0.4256, 0.167, 0.8617], ["N", "1a", 0.4878, 0.0091, 0.3081], ["N", "1a", 0.4913, 0.2615, 0.0262], ["N", "1a", 0.7757, 0.3307, 0.2805]], "relaxed_in": "r²SCAN+rVV10", "starting_structure": "a measured one from the Crystallography Open Database"}, "values": {"filled_shells": {"C 2p": {"electrons_per_atom": 2.7, "centre_eV": -5.14, "lower_mark_eV": -9.5, "upper_mark_eV": -1.4}, "H 1s": {"electrons_per_atom": 0.7, "centre_eV": -5.97, "lower_mark_eV": -9.9, "upper_mark_eV": -3.4}, "O 2p": {"electrons_per_atom": 4.6, "centre_eV": -4.66, "lower_mark_eV": -8.9, "upper_mark_eV": -1.2}, "N 2p": {"electrons_per_atom": 3.3, "centre_eV": -5.11, "lower_mark_eV": -10.0, "upper_mark_eV": -1.1}}, "shares_within_0.3_eV_of_the_valence_band_top_percent": {"C 2p": 69, "N 2p": 23, "O 2p": 6, "H 1s": 1, "the rest": 2}, "shares_within_0.3_eV_of_the_conduction_band_bottom_percent": {"C 2p": 73, "O 2p": 11, "N 2p": 9, "H 1s": 3, "the rest": 3}, "shares_of_the_highest_filled_state_percent": {"C 2p": 69, "N 2p": 22, "O 2p": 6, "H 1s": 1, "the rest": 2}, "shares_of_the_lowest_empty_state_percent": {"C 2p": 74, "O 2p": 13, "N 2p": 7, "H 1s": 3, "the rest": 3}}, "ground_state": {"method": "r²SCAN+rVV10", "program": "our DFT code", "energy_above_hull_meV_per_atom": 189, "magnetic_order": "none"}, "notes_on_the_results": {"notes": ["What a shell has below the lowest energy that is counted, as in the 2s bands of N, O and F, is left out, so its count can be short. That limit may run through a band here, so the marks and centres of N 2p may depend on it.", "The remaining notes are on the crystal's structure and ground state.", "Its volume ends 7% smaller than in the measured structure from which it began. The calculation leaves out thermal and zero-point expansion."]}, "run_times": {"this_property": ["Our DFT code, r²SCAN+rVV10 single point with density of states (60 atoms, 36 k-points, 392-point k-mesh for the density of states): 9.3 min on 16 vCPUs (Intel Xeon)."]}}